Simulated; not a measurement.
{"material": "amorphous Si₂N₂O", "defect": "Mn in place of Si", "method": "These results are calculated by density functional theory, in the hybrid HSE06 unless a key names another functional. The film is modelled by 6 periodic cells, with no surface, which were chosen from 32 for a low energy, a wide gap and few dangling bonds. First the learned potential PET-MAD-S 1.6 quenched 1 from the melt at about 60 K/ps, with springs to keep hot anions from pairing; learned NEP potentials quenched 5 from the melt at about 4 K/ps and a chosen density, with springs against gas molecules, and the learned PET-MAD-S 1.6 annealed those. r²SCAN then aged each by keeping whichever of over 100 local disturbances lowered it, and r²SCAN+rVV10 relaxed it to zero stress. Plain r²SCAN then relaxed its atoms once more. Each site is a random Si atom of a cell. The film only relaxes about the defect, and isn't melted or annealed with it, so an impurity that was there during growth may be bonded otherwise. Our plane-wave PAW DFT code relaxed each charge at fixed volume and spin, first in r²SCAN (500 eV) from distorted starts and from the neighbouring charges' structures, and then in HSE06 (450 eV) from the best of those, at the k-point (¼, ¼, ¼), with Γ too for the band edges. Spin–orbit coupling and zero-point motion are left out. Charged cells have Kumagai and Oba's correction, and vertical levels that of Gake et al., both in our own code, with the film's dielectric constants from perturbation theory in r²SCAN, at Γ in one to three of its cells.", "known_error": "In our tests, mostly on vacancies, H and main-group guests in oxides and nitrides, a site's thermodynamic level in HSE06 moved by 0.05 eV in VASP at the same structures (root mean square), by 0.2 in a cell four times as large, and by 0.2 with 60% more starts, which moved a mean of six sites by 0.1. Most hardly moved, and a few by 1 eV or more. Those starts moved HSE06's vertical levels by 0.4 eV, and formation energies in both HSE06 and r²SCAN by 0.2, apart from two sites in Si₃N₄. Where we compared them, HSE06's gaps of such cells lay from about 1.5 eV under measured ones (SiO₂ and AlN) to about 1 over (Nb₂O₅), so whether a level near an edge is in a real film's gap isn't settled.", "check_against_measurements": "We found no measured level of an identified defect in an amorphous nitride. In HSE06, eleven vertical levels in amorphous oxides were 0.9 eV from measured absorption, photoemission and detrapping energies (root mean square), which misses our bar of 0.6, though an absorption also has the attraction that these leave out. The error in a change was 1.2 eV, against 2.1 for predicting none. HSE06's thermodynamic levels in two silicate glasses failed against redox potentials in melts: under 80% of pairs were in order, and changes were worse than predicting none. A melt compensates each charge and these cells don't, and the errors follow the defect's charge, by about 1 eV for each unit.", "definitions": "A level is the Fermi level at which two relaxed charges are equal in energy, whatever barrier lies between them. A vertical level keeps the atoms of its first charge, and has no attraction between electron and hole. Each method's edges are its own highest filled and lowest empty levels of the same cell with nothing added. They can be tail states, and they and the film's own traps can lie on the miscoordinated atoms that a fast quench leaves. U is the level at which a charge gains an electron less that at which it loses one. It is given only at sites where every carrier is on or beside the defect, and the spin on the Mn changes in both steps with no bond between anions made or broken, so its mean needn't be the difference of the mean levels. A carrier counts as spread if under about half of it lies in a sphere of 15 atoms' volume. So small a cell can't hold a shallow, hydrogen-like state. A state with no unpaired electron is spin-restricted. Each method has its own state of each charge, which is the lowest that it found, except that one with a spread carrier has to be 0.7 eV lower to count, and one with a carrier trapped elsewhere 0.5 eV. Charges that weren't tried can be lower, as the film itself can trap further carriers. A bond is any contact within 0.45 Å of the covalent radii's sum that no third atom bridges at over 80°. Formation energies have the Fermi level at the method's own valence edge, and exchange atoms with δ-Mn and Si. They leave out what the glass itself gained, where undoing the defect shows a gain. If the Mn held all the change, its formal valence would be the charge plus 4.", "charges_tried": ["+1", "0", "−1", "−2"], "sites": 6, "levels": [{"charges": "+1/0", "above_valence_edge_in_hse06_ev": {"mean": 0.46, "standard_deviation": 0.17, "sites": 6}, "below_conduction_edge_in_hse06_ev": {"mean": 4.22, "standard_deviation": 0.27, "sites": 6}, "above_valence_edge_by_site_in_hse06_ev": [0.62, 0.33, 0.36, 0.34, 0.41, 0.72], "above_valence_edge_where_all_carriers_are_on_or_beside_the_defect_in_hse06_ev": {"mean": 0.5, "standard_deviation": 0.2, "sites": 4}, "above_valence_edge_in_r2scan_ev": {"mean": 0.1, "standard_deviation": 0.24, "sites": 6}, "notes_on_hse06": ["At 2 of the 6 sites a carrier lies mainly on the film's atoms beyond the defect's first neighbours at charge +1, in a trap that the film has anyway or that the defect made.", "At 1 of the 6 sites the spin changes on the atoms beside the Mn, and hardly on the Mn itself."]}, {"charges": "0/−1", "above_valence_edge_in_hse06_ev": {"mean": 1.52, "standard_deviation": 0.47, "sites": 6}, "below_conduction_edge_in_hse06_ev": {"mean": 3.16, "standard_deviation": 0.38, "sites": 6}, "above_valence_edge_by_site_in_hse06_ev": [1.78, 1.7, 0.81, 1.81, 1.05, 1.99], "above_valence_edge_in_r2scan_ev": {"mean": 1.36, "standard_deviation": 0.46, "sites": 6}}, {"charges": "−1/−2", "above_valence_edge_in_hse06_ev": {"mean": 3.25, "standard_deviation": 0.35, "sites": 6}, "below_conduction_edge_in_hse06_ev": {"mean": 1.43, "standard_deviation": 0.31, "sites": 6}, "above_valence_edge_by_site_in_hse06_ev": [3.37, 3.36, 2.74, 3.59, 2.9, 3.56], "above_valence_edge_in_r2scan_ev": {"mean": 2.92, "standard_deviation": 0.34, "sites": 6}}], "vertical_levels": [{"from_charge": "+1", "to_charge": "0", "above_valence_edge_in_hse06_ev": {"mean": 1.45, "standard_deviation": 0.22, "sites": 4}, "below_conduction_edge_in_hse06_ev": {"mean": 3.34, "standard_deviation": 0.34, "sites": 4}, "above_valence_edge_by_site_in_hse06_ev": [1.45, 1.23, null, 1.35, null, 1.75], "notes_on_hse06": ["At 2 of the 6 sites there is no value, as a carrier lay away from the defect, the orbital nearest the gap wasn't the defect's, the changed state wasn't found on it, or a calculation failed. The mean leaves such sites out."]}, {"from_charge": "0", "to_charge": "+1", "above_valence_edge_in_hse06_ev": {"mean": -0.13, "standard_deviation": 0.04, "sites": 2}, "below_conduction_edge_in_hse06_ev": {"mean": 5.01, "standard_deviation": 0.33, "sites": 2}, "above_valence_edge_by_site_in_hse06_ev": [-0.1, null, null, null, null, -0.16], "notes_on_hse06": ["At 2 of the 6 sites it lies within the valence band.", "At 4 of the 6 sites there is no value, as a carrier lay away from the defect, the orbital nearest the gap wasn't the defect's, the changed state wasn't found on it, or a calculation failed. The mean leaves such sites out."]}, {"from_charge": "0", "to_charge": "−1", "above_valence_edge_in_hse06_ev": {"mean": 2.5, "standard_deviation": 0.44, "sites": 6}, "below_conduction_edge_in_hse06_ev": {"mean": 2.18, "standard_deviation": 0.35, "sites": 6}, "above_valence_edge_by_site_in_hse06_ev": [2.79, 2.61, 1.87, 2.79, 2.02, 2.92]}, {"from_charge": "−1", "to_charge": "0", "above_valence_edge_in_hse06_ev": {"mean": 0.82, "standard_deviation": 0.38, "sites": 5}, "below_conduction_edge_in_hse06_ev": {"mean": 3.96, "standard_deviation": 0.41, "sites": 5}, "above_valence_edge_by_site_in_hse06_ev": [0.97, 0.87, null, 0.94, 0.17, 1.15], "notes_on_hse06": ["At 1 of the 6 sites there is no value, as a carrier lay away from the defect, the orbital nearest the gap wasn't the defect's, the changed state wasn't found on it, or a calculation failed. The mean leaves such sites out."]}, {"from_charge": "−1", "to_charge": "−2", "above_valence_edge_in_hse06_ev": {"mean": 4.31, "standard_deviation": 0.52, "sites": 6}, "below_conduction_edge_in_hse06_ev": {"mean": 0.37, "standard_deviation": 0.52, "sites": 6}, "above_valence_edge_by_site_in_hse06_ev": [4.26, 4.28, 3.69, 4.61, 3.87, 5.15], "notes_on_hse06": ["At 1 of the 6 sites it lies within the conduction band."]}, {"from_charge": "−2", "to_charge": "−1", "above_valence_edge_in_hse06_ev": {"mean": 2.29, "standard_deviation": 0.32, "sites": 6}, "below_conduction_edge_in_hse06_ev": {"mean": 2.4, "standard_deviation": 0.24, "sites": 6}, "above_valence_edge_by_site_in_hse06_ev": [2.52, 2.45, 1.81, 2.6, 1.97, 2.39]}], "u_by_charge_in_hse06_ev": {"0": {"mean": 1.37, "standard_deviation": 0.1, "sites": 3}, "−1": {"mean": 1.73, "standard_deviation": 0.14, "sites": 6}}, "states_in_hse06": [{"charge": "+1", "sites_by_where_its_carriers_lie": {"on or beside the defect": 4, "some trapped elsewhere in the film": 2}, "sites_where_it_is_the_lowest_of_the_charges_tried_somewhere_in_the_gap": 6, "sites_by_unpaired_electrons": {"2": 5, "4": 1}, "sites_by_element_with_most_spin": {"Mn": 6}, "the_guests_spin_and_bonds_are_of": "the 4 of these sites with no carrier elsewhere", "spin_on_the_added_Mn_where_the_state_has_unpaired_electrons": {"mean": 2.48, "standard_deviation": 0.61, "sites": 4}, "bonds_of_the_added_Mn": {"N": {"mean_number": 4.2, "mean_length_angstrom": 1.86}, "O": {"mean_number": 0.2, "mean_length_angstrom": 2.06}}, "formation_energy_in_r2scan_ev": {"mean": 2.96, "standard_deviation": 0.61, "sites": 6}}, {"charge": "0", "sites_by_where_its_carriers_lie": {"on or beside the defect": 6}, "sites_where_it_is_the_lowest_of_the_charges_tried_somewhere_in_the_gap": 6, "sites_by_unpaired_electrons": {"3": 6}, "sites_by_element_with_most_spin": {"Mn": 6}, "spin_on_the_added_Mn_where_the_state_has_unpaired_electrons": {"mean": 2.95, "standard_deviation": 0.14, "sites": 6}, "bonds_of_the_added_Mn": {"N": {"mean_number": 4.2, "mean_length_angstrom": 1.88}, "O": {"mean_number": 0.2, "mean_length_angstrom": 2.12}}, "formation_energy_in_r2scan_ev": {"mean": 3.06, "standard_deviation": 0.52, "sites": 6}}, {"charge": "−1", "sites_by_where_its_carriers_lie": {"on or beside the defect": 6}, "sites_where_it_is_the_lowest_of_the_charges_tried_somewhere_in_the_gap": 6, "sites_by_unpaired_electrons": {"4": 6}, "sites_by_element_with_most_spin": {"Mn": 6}, "spin_on_the_added_Mn_where_the_state_has_unpaired_electrons": {"mean": 3.71, "standard_deviation": 0.06, "sites": 6}, "bonds_of_the_added_Mn": {"N": {"mean_number": 4.0, "mean_length_angstrom": 1.93}, "O": {"mean_number": 0.2, "mean_length_angstrom": 2.16}}, "formation_energy_in_r2scan_ev": {"mean": 4.42, "standard_deviation": 0.62, "sites": 6}}, {"charge": "−2", "sites_by_where_its_carriers_lie": {"on or beside the defect": 6}, "sites_where_it_is_the_lowest_of_the_charges_tried_somewhere_in_the_gap": 6, "sites_by_unpaired_electrons": {"5": 6}, "sites_by_element_with_most_spin": {"Mn": 6}, "spin_on_the_added_Mn_where_the_state_has_unpaired_electrons": {"mean": 4.48, "standard_deviation": 0.03, "sites": 6}, "bonds_of_the_added_Mn": {"N": {"mean_number": 3.8, "mean_length_angstrom": 2.01}, "O": {"mean_number": 0.2, "mean_length_angstrom": 2.08}}, "formation_energy_in_r2scan_ev": {"mean": 7.34, "standard_deviation": 0.85, "sites": 6}}], "film": {"cells": 6, "atoms_in_a_cell": {"N": 44, "O": 22, "Si": 44}, "atoms_of_all_its_cells_by_number_of_bonds_in_r2scan": {"N": {"2": 3, "3": 257, "4": 4}, "O": {"2": 128, "3": 4}, "Si": {"4": 259, "5": 5}}, "density_in_r2scan_rvv10_g_per_cm3": 2.84, "static_dielectric_constant_in_r2scan": 6.31, "electronic_dielectric_constant_in_r2scan": 3.33, "gap_in_hse06_ev": 4.68, "gap_in_r2scan_ev": 3.73, "cells_found_to_trap_one_hole_stably_with_nothing_added_in_hse06": "6 of 6", "level_of_that_hole_above_valence_edge_in_hse06_ev": {"mean": 0.44, "standard_deviation": 0.3, "sites": 6}, "cells_found_to_trap_one_electron_stably_with_nothing_added_in_hse06": "6 of 6", "level_of_that_electron_above_valence_edge_in_hse06_ev": {"mean": 3.75, "standard_deviation": 0.5, "sites": 6}}, "run_times": ["a batch of r²SCAN relaxations in our DFT code, 90 runs (110 atoms): 11 to 1,433 s each on 16 vCPUs (AMD EPYC, Intel Xeon).", "a batch of r²SCAN single points in our DFT code, 6 runs (110 atoms): 8 to 13 s each on 16 vCPUs (AMD EPYC).", "a batch of HSE06 relaxations in our DFT code, 36 runs (110 atoms): 40 to 1,450 s each on 16 vCPUs (AMD EPYC).", "a batch of HSE06 single points in our DFT code, 12 runs (110 atoms): 23 to 1,028 s each on 16 vCPUs (AMD EPYC)."]}